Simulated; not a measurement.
{"series": "Adatoms on one layer of pseudomorphic Ni on Ru(0001)", "what_changes": "the adatom", "about": "These values are gathered from the members' own records, and the series may have further members that aren't given here. A pair of members is compared in the methods that have both. The methods disagree on it if two put it in opposite orders, each by more than any stated margin, and it's otherwise too close to tell if one is within that margin. Signs are counted likewise. A percentage is null where the mean size is within the margin. Agreement between methods doesn't show that they're right.", "quantities": [{"quantity": "barrier for hopping, in the easiest direction, in eV", "methods_and_checks": ["Plane-wave PAW in the DFT code. Sites and paths were searched on a learned potential that was corrected to each member's first method, and were converged in every semilocal one, while any hybrid's values are single points. A barrier for hopping is the highest saddle on the lowest route that was found from the adatom's lowest site to a copy of it, less that site's energy. On flat faces, mostly of metals, r²SCAN+rVV10's barriers have a median error of 26% against 87 measurements, which misses our mark of 20%. No strained, capped, alloyed or partly covered metal was among them."], "members": [{"member": "Co", "note": "Its own record lists a doubt.", "PBEsol": 0.374, "r²SCAN+rVV10": 0.207, "RPBE": 0.151}, {"member": "Ni", "note": "Its own record lists a doubt.", "PBEsol": 0.345, "r²SCAN+rVV10": 0.312, "RPBE": 0.106}, {"member": "Cu", "note": "Its own record lists a doubt.", "PBEsol": 0.073, "r²SCAN+rVV10": 0.082, "RPBE": 0.072}], "agreement": {"margin": 0.02, "all methods": {"on_each_member's_sign": {"agree": 3, "disagree": 0}, "on_each_pair's_order": {"agree": 2, "disagree": 1}}, "r²SCAN+rVV10 against PBEsol": {"on_each_member's_sign": {"agree": 3, "disagree": 0}, "on_each_pair's_order": {"agree": 2, "disagree": 1}, "mean_difference": -0.0637, "mean_absolute_difference_as_percent_of_the_mean_size": 26.4, "mean_absolute_difference_in_changes_between_members_as_percent_of_their_mean_size": 58.5}, "RPBE against PBEsol": {"on_each_member's_sign": {"agree": 3, "disagree": 0}, "on_each_pair's_order": {"agree": 3, "disagree": 0}, "mean_difference": -0.154, "mean_absolute_difference_as_percent_of_the_mean_size": 58.5, "mean_absolute_difference_in_changes_between_members_as_percent_of_their_mean_size": 79.1}}}, {"quantity": "barrier for exchange with a surface atom, in eV", "methods_and_checks": ["Plane-wave PAW in the DFT code. Sites and paths were searched on a learned potential that was corrected to each member's first method, and were converged in every semilocal one, while any hybrid's values are single points. In an exchange the adatom takes a surface atom's place, and that atom becomes the adatom. On flat faces, mostly of metals, r²SCAN+rVV10's barriers have a median error of 26% against 87 measurements, which misses our mark of 20%. No strained, capped, alloyed or partly covered metal was among them."], "members": [{"member": "Co", "note": "Its own record lists a doubt.", "PBEsol": 0.422, "r²SCAN+rVV10": 0.415, "RPBE": 0.489}, {"member": "Ni", "note": "Its own record lists a doubt.", "PBEsol": 0.426, "r²SCAN+rVV10": 0.313, "RPBE": 0.399}, {"member": "Cu", "note": "Its own record lists a doubt.", "PBEsol": 0.623, "r²SCAN+rVV10": 0.555, "RPBE": 0.869}], "agreement": {"margin": 0.02, "all methods": {"on_each_member's_sign": {"agree": 3, "disagree": 0}, "on_each_pair's_order": {"agree": 2, "disagree": 0, "too_close_to_tell": 1}}, "r²SCAN+rVV10 against PBEsol": {"on_each_member's_sign": {"agree": 3, "disagree": 0}, "on_each_pair's_order": {"agree": 2, "disagree": 0, "too_close_to_tell": 1}, "mean_difference": -0.0627, "mean_absolute_difference_as_percent_of_the_mean_size": 12.8, "mean_absolute_difference_in_changes_between_members_as_percent_of_their_mean_size": 52.7}, "RPBE against PBEsol": {"on_each_member's_sign": {"agree": 3, "disagree": 0}, "on_each_pair's_order": {"agree": 2, "disagree": 0, "too_close_to_tell": 1}, "mean_difference": 0.0953, "mean_absolute_difference_as_percent_of_the_mean_size": 23.1, "mean_absolute_difference_in_changes_between_members_as_percent_of_their_mean_size": 135.8}}}, {"quantity": "adsorption energy, in eV", "methods_and_checks": ["Plane-wave PAW in the DFT code. Sites and paths were searched on a learned potential that was corrected to each member's first method, and were converged in every semilocal one, while any hybrid's values are single points. An adsorption energy is from the clean slab and the free atom, and is negative where the atom binds. Against 26 measured adsorption energies of metal atoms, nearly all on metals, r²SCAN+rVV10's median error is 26% (0.53 eV; always guessing the measured median gives 15%), and it binds too strongly in 21. That misses our mark of 10%."], "members": [{"member": "Co", "note": "Its own record lists a doubt.", "PBEsol": -4.54, "r²SCAN+rVV10": -3.756, "RPBE": -3.134}, {"member": "Ni", "note": "Its own record lists a doubt.", "PBEsol": -4.404, "r²SCAN+rVV10": -3.821, "RPBE": -3.093}, {"member": "Cu", "note": "Its own record lists a doubt.", "PBEsol": -3.411, "r²SCAN+rVV10": -3.36, "RPBE": -2.573}, {"member": "Ru", "note": "Its own record lists a doubt, and the adatom is only metastable on the surface. A rearranged structure has an adsorption energy of -6.42 eV in PBEsol.", "PBEsol": -5.904, "r²SCAN+rVV10": -5.072, "RPBE": -4.136}], "agreement": {"margin": 0.02, "all methods": {"on_each_member's_sign": {"agree": 4, "disagree": 0}, "on_each_pair's_order": {"agree": 5, "disagree": 1}}, "r²SCAN+rVV10 against PBEsol": {"on_each_member's_sign": {"agree": 4, "disagree": 0}, "on_each_pair's_order": {"agree": 5, "disagree": 1}, "mean_difference": 0.562, "mean_absolute_difference_as_percent_of_the_mean_size": 12.3, "mean_absolute_difference_in_changes_between_members_as_percent_of_their_mean_size": 33.4}, "RPBE against PBEsol": {"on_each_member's_sign": {"agree": 4, "disagree": 0}, "on_each_pair's_order": {"agree": 6, "disagree": 0}, "mean_difference": 1.33, "mean_absolute_difference_as_percent_of_the_mean_size": 29.2, "mean_absolute_difference_in_changes_between_members_as_percent_of_their_mean_size": 37.9}}}]}